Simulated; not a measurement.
{"material": "amorphous B₀.₉Al₀.₁O₁.₅ on Si", "family": "amorphous insulators on silicon, germanium and other cubic channels", "design": {"channel": "Si", "host": "B", "guest": "Al", "share": 0.1, "nitrogen": 0}, "what": "one periodic stack of amorphous B₀.₉Al₀.₁O₁.₅ and Si(001), with two interfaces", "formula": "Al6B52O103Si88", "method": "A stack is periodic, with two abrupt interfaces on Si(001), and has no native oxide, interlayer, hydrogen or fixed charge. The insulator has just enough extra anions to take the electrons of the faces' cut bonds. The insulator was melted and quenched between the faces by the learned potential PET-MAD, with every mass set to 25 u, under restraints that keep the channel whole, its back bonds free of anions, the anions apart and the film unpolarised. Then r²SCAN relaxed it for up to about eight steps at one k-point, with the channel's inner planes held, and lined up the two sides by the potentials at their atoms. The insulator's edges are medians over 6 cells of the glass alone, which PET-MAD quenched and r²SCAN relaxed. They are from PBE0 with 1/ε∞ of exact exchange, in one snapshot of PET-MAD's zero-point and 300 K vibrations. The channel's edges are HSE06's at r²SCAN's lattice, with the valence edge raised as spin–orbit coupling raises r²SCAN's. The code is our DFT code, but for the channel's lattice and spin–orbit shift and the glass's ε∞, which are VASP's.", "check_against_measurements": {"summary": "This method failed its check, against internal photoemission from one group on 12 channels and photoemission from seven groups on silicon. Between channels, a change in the insulator's conduction edge over the channel's valence edge was 0.68 eV off (root mean square), where 0.5 was allowed and predicting no change gives 0.70. A change of insulator was 0.69 eV off for electrons, against 0.64, and 0.87 for holes, against 0.92. Without silica, both were about twice as far off as predicting no change. Against internal photoemission, the conduction edges of insulators other than silica lay 0.5 eV too low on silicon, on average, and 0.5 eV too high on germanium. Barriers for holes were 0.7 eV too high on average, and Al₂O₃'s and HfO₂'s on silicon 0.9 to 2.3 eV too high. Nine of the alloy channels weren't compared, SiGe among them. The channel's gap, which the barrier for electrons subtracts, is unchecked, as are the density, the permittivity and the bonds.", "properties": {}}, "caveats": ["The potential feels no long-range field, and it sets where the ions near the interface end up, and so the interface's dipole. Melting eight pairs again in r²SCAN moved their mean barriers by up to 0.7 eV, and the standard errors leave that out.", "A stack has a gap if r²SCAN gives it over 0.3 eV at its one k-point. The others are averaged in, and the mean is unsound if they are the majority.", "By our own rule, a cell is partly crystallised if its cations' strongest Bragg peak is over half a perfect crystal's. Glassy ones have 0.15 to 0.4 of it, and some lie between.", "The hybrid's gaps of these glasses can miss those of real films by about 2 eV either way. Silica's is 9.9 eV against a measured 8.9 (Afanas'ev and Stesmans, 2000)."], "this_stack": {"electron_barrier_ev": 2.693, "hole_barrier_ev": 6.221, "r2scan_gap_at_one_k_point_ev": 1.256}, "mean_of_all_stacks": {"electron_barrier_ev": 2.492, "hole_barrier_ev": 6.423, "percent_with_a_gap": 90.0}, "partly_crystallised": false, "strongest_bragg_peak_of_the_cations": 0.14, "mean_atom_of_the_channel_faces": {"bonds_to_insulator_anions": 2.0, "bonds_to_insulator_cations": 0.0, "bonds_along_the_face": 0.0, "share_with_under_four_bonds": 0.0}, "largest_force_left_ev_angstrom": 0.087, "quench_ps": 14.1, "structure_from_learned_potential": {"lattice_angstrom": [[10.88, 0.0, 0.0], [0.0, 10.88, 0.0], [0.0, 0.0, 33.331]], "sites_fractional": [["Si", 0.0041, 0.0022, 0.3998], ["Si", 0.2133, 0.2029, 0.4105], ["Si", 0.0257, 0.5249, 0.4078], ["Si", 0.2358, 0.7249, 0.406], ["Si", 0.518, 0.9999, 0.4058], ["Si", 0.717, 0.2177, 0.4072], ["Si", 0.4997, 0.4985, 0.405], ["Si", 0.8007, 0.798, 0.4074], ["Si", 0.1253, 0.3676, 0.3708], ["Si", 0.369, 0.1139, 0.3689], ["Si", 0.1309, 0.8691, 0.365], ["Si", 0.3747, 0.6199, 0.3647], ["Si", 0.6229, 0.3683, 0.3663], ["Si", 0.8707, 0.1293, 0.3655], ["Si", 0.637, 0.8725, 0.366], ["Si", 0.882, 0.6319, 0.368], ["Si", 0.999, 0.2542, 0.3268], ["Si", 0.251, 0.9969, 0.3253], ["Si", 0.0015, 0.7496, 0.3249], ["Si", 0.2469, 0.493, 0.3268], ["Si", 0.4931, 0.2455, 0.327], ["Si", 0.7509, 0.0018, 0.3247], ["Si", 0.5025, 0.7494, 0.3267], ["Si", 0.7514, 0.501, 0.3282], ["Si", 0.125, 0.125, 0.2856], ["Si", 0.375, 0.375, 0.2856], ["Si", 0.125, 0.625, 0.2856], ["Si", 0.375, 0.875, 0.2856], ["Si", 0.625, 0.125, 0.2856], ["Si", 0.875, 0.375, 0.2856], ["Si", 0.625, 0.625, 0.2856], ["Si", 0.875, 0.875, 0.2856], ["Si", 0.0, 0.0, 0.2448], ["Si", 0.25, 0.25, 0.2448], ["Si", 0.0, 0.5, 0.2448], ["Si", 0.25, 0.75, 0.2448], ["Si", 0.5, 0.0, 0.2448], ["Si", 0.75, 0.25, 0.2448], ["Si", 0.5, 0.5, 0.2448], ["Si", 0.75, 0.75, 0.2448], ["Si", 0.125, 0.375, 0.204], ["Si", 0.375, 0.125, 0.204], ["Si", 0.125, 0.875, 0.204], ["Si", 0.375, 0.625, 0.204], ["Si", 0.625, 0.375, 0.204], ["Si", 0.875, 0.125, 0.204], ["Si", 0.625, 0.875, 0.204], ["Si", 0.875, 0.625, 0.204], ["Si", 0.0, 0.25, 0.1632], ["Si", 0.25, 0.0, 0.1632], ["Si", 0.0, 0.75, 0.1632], ["Si", 0.25, 0.5, 0.1632], ["Si", 0.5, 0.25, 0.1632], ["Si", 0.75, 0.0, 0.1632], ["Si", 0.5, 0.75, 0.1632], ["Si", 0.75, 0.5, 0.1632], ["Si", 0.125, 0.125, 0.1224], ["Si", 0.375, 0.375, 0.1224], ["Si", 0.125, 0.625, 0.1224], ["Si", 0.375, 0.875, 0.1224], ["Si", 0.625, 0.125, 0.1224], ["Si", 0.875, 0.375, 0.1224], ["Si", 0.625, 0.625, 0.1224], ["Si", 0.875, 0.875, 0.1224], ["Si", 0.0003, 0.0044, 0.0817], ["Si", 0.2502, 0.2491, 0.0803], ["Si", 0.0005, 0.5023, 0.0803], ["Si", 0.2498, 0.7469, 0.0816], ["Si", 0.5016, 0.0021, 0.0828], ["Si", 0.75, 0.2491, 0.0808], ["Si", 0.5031, 0.5018, 0.0801], ["Si", 0.7508, 0.7445, 0.0814], ["Si", 0.1284, 0.3801, 0.0393], ["Si", 0.3809, 0.1232, 0.0404], ["Si", 0.1292, 0.8797, 0.0427], ["Si", 0.3749, 0.626, 0.0392], ["Si", 0.6312, 0.3767, 0.0386], ["Si", 0.8743, 0.1251, 0.0392], ["Si", 0.6272, 0.8767, 0.044], ["Si", 0.8741, 0.6235, 0.0376], ["Si", 0.9881, 0.2682, 0.0006], ["Si", 0.2759, 0.9776, 0.0006], ["Si", 0.9851, 0.7773, 0.0034], ["Si", 0.2789, 0.4756, 0.9969], ["Si", 0.4878, 0.266, 0.0001], ["Si", 0.7691, 0.9717, 0.0009], ["Si", 0.4839, 0.7777, 0.0034], ["Si", 0.7795, 0.4713, 0.9948], ["B", 0.6584, 0.2408, 0.8108], ["B", 0.3686, 0.9161, 0.7609], ["B", 0.457, 0.3104, 0.7272], ["B", 0.9642, 0.9537, 0.5528], ["Al", 0.8505, 0.4928, 0.9059], ["O", 0.1672, 0.1354, 0.6187], ["O", 0.91, 0.6424, 0.6075], ["O", 0.0783, 0.9313, 0.7029], ["O", 0.6875, 0.7201, 0.7609], ["B", 0.788, 0.3847, 0.5367], ["O", 0.3962, 0.6351, 0.7039], ["O", 0.6313, 0.9173, 0.7893], ["O", 0.4805, 0.7443, 0.4867], ["B", 0.339, 0.9618, 0.6918], ["Al", 0.5886, 0.5973, 0.937], ["O", 0.375, 0.3616, 0.9924], ["O", 0.7776, 0.5531, 0.6564], ["O", 0.3146, 0.991, 0.5956], ["B", 0.7919, 0.4407, 0.8202], ["B", 0.6386, 0.9503, 0.5973], ["O", 0.8788, 0.8743, 0.9882], ["O", 0.8191, 0.3437, 0.5731], ["B", 0.5539, 0.4485, 0.5341], ["O", 0.4036, 0.7967, 0.7516], ["O", 0.6259, 0.099, 0.8846], ["B", 0.3843, 0.7566, 0.7129], ["O", 0.3451, 0.9445, 0.7999], ["B", 0.3961, 0.3093, 0.4557], ["O", 0.7105, 0.5248, 0.7942], ["Al", 0.6397, 0.2395, 0.4889], ["O", 0.4462, 0.2658, 0.7648], ["B", 0.6721, 0.9908, 0.8752], ["Al", 0.6597, 0.1426, 0.9339], ["O", 0.7556, 0.5236, 0.462], ["B", 0.1125, 0.0412, 0.8688], ["O", 0.6018, 0.8862, 0.8814], ["O", 0.0974, 0.7251, 0.8966], ["O", 0.746, 0.2734, 0.4507], ["O", 0.0876, 0.2497, 0.8206], ["O", 0.8652, 0.0109, 0.5363], ["B", 0.0703, 0.8272, 0.7243], ["B", 0.0815, 0.6843, 0.8589], ["B", 0.3104, 0.7515, 0.5532], ["B", 0.6959, 0.0203, 0.7775], ["O", 0.6604, 0.3782, 0.6733], ["O", 0.3524, 0.3653, 0.8222], ["B", 0.0237, 0.5053, 0.8197], ["O", 0.662, 0.9483, 0.5574], ["B", 0.0779, 0.7523, 0.5541], ["O", 0.8924, 0.376, 0.9842], ["O", 0.6213, 0.4851, 0.6125], ["B", 0.2657, 0.0344, 0.8125], ["O", 0.9037, 0.9028, 0.4211], ["B", 0.9346, 0.6736, 0.7444], ["O", 0.0631, 0.6275, 0.5596], ["B", 0.6187, 0.7737, 0.8687], ["O", 0.1313, 0.6259, 0.4208], ["B", 0.7403, 0.0253, 0.5361], ["O", 0.9216, 0.4333, 0.8095], ["B", 0.8219, 0.6535, 0.6361], ["O", 0.0055, 0.9908, 0.852], ["B", 0.688, 0.4729, 0.6477], ["B", 0.2625, 0.0555, 0.6263], ["O", 0.195, 0.7973, 0.5539], ["O", 0.0637, 0.1977, 0.9654], ["O", 0.6887, 0.1162, 0.5148], ["O", 0.3797, 0.8759, 0.9864], ["B", 0.1897, 0.445, 0.7673], ["O", 0.3014, 0.4727, 0.8819], ["O", 0.4097, 0.4186, 0.4345], ["O", 0.251, 0.5126, 0.9499], ["O", 0.2515, 0.5277, 0.7436], ["O", 0.9257, 0.9211, 0.6531], ["O", 0.5873, 0.6031, 0.4265], ["O", 0.1304, 0.751, 0.8278], ["B", 0.9445, 0.3378, 0.5848], ["B", 0.4485, 0.6463, 0.5108], ["O", 0.4318, 0.4296, 0.7167], ["B", 0.3775, 0.4593, 0.8494], ["B", 0.3405, 0.5001, 0.9202], ["O", 0.3023, 0.0465, 0.6649], ["O", 0.472, 0.5349, 0.841], ["B", 0.9728, 0.9807, 0.6852], ["O", 0.8755, 0.4223, 0.5105], ["B", 0.8706, 0.2486, 0.8963], ["O", 0.1905, 0.3225, 0.7612], ["O", 0.1261, 0.503, 0.7977], ["O", 0.2386, 0.1291, 0.7874], ["O", 0.358, 0.9996, 0.7305], ["O", 0.0958, 0.0999, 0.9047], ["O", 0.9298, 0.6131, 0.9263], ["B", 0.0295, 0.6849, 0.929], ["O", 0.6986, 0.0133, 0.9614], ["O", 0.4857, 0.2644, 0.4788], ["O", 0.8857, 0.1695, 0.8608], ["O", 0.7259, 0.5052, 0.9473], ["O", 0.7566, 0.4903, 0.8595], ["O", 0.5464, 0.2235, 0.9584], ["O", 0.9254, 0.3583, 0.8925], ["O", 0.0518, 0.0172, 0.5735], ["B", 0.1264, 0.1109, 0.9439], ["O", 0.6625, 0.3771, 0.5235], ["O", 0.4731, 0.9204, 0.4449], ["O", 0.9677, 0.7008, 0.7834], ["O", 0.5306, 0.5483, 0.5114], ["B", 0.8112, 0.8864, 0.6401], ["O", 0.915, 0.1786, 0.7669], ["O", 0.9895, 0.7332, 0.7135], ["O", 0.6292, 0.7365, 0.8278], ["O", 0.1039, 0.1003, 0.4219], ["O", 0.7461, 0.7364, 0.4484], ["B", 0.4198, 0.815, 0.4593], ["O", 0.0122, 0.5793, 0.8523], ["B", 0.9892, 0.5692, 0.5866], ["O", 0.9936, 0.2249, 0.587], ["O", 0.4614, 0.5107, 0.9287], ["O", 0.6606, 0.1273, 0.7952], ["B", 0.0711, 0.1269, 0.5926], ["O", 0.9656, 0.472, 0.4491], ["O", 0.4072, 0.8098, 0.571], ["B", 0.8648, 0.473, 0.473], ["B", 0.359, 0.5296, 0.7225], ["B", 0.5576, 0.3072, 0.6665], ["Al", 0.9313, 0.2553, 0.812], ["O", 0.4861, 0.405, 0.565], ["B", 0.4481, 0.3098, 0.8029], ["B", 0.7462, 0.6082, 0.7646], ["O", 0.0659, 0.7321, 0.9651], ["B", 0.6951, 0.6208, 0.4466], ["O", 0.1352, 0.8182, 0.7598], ["O", 0.2136, 0.0361, 0.9603], ["B", 0.6481, 0.7959, 0.7906], ["O", 0.5028, 0.3073, 0.6292], ["O", 0.7737, 0.7662, 0.644], ["O", 0.3421, 0.6463, 0.532], ["O", 0.7997, 0.2163, 0.9267], ["O", 0.7652, 0.31, 0.8139], ["O", 0.3533, 0.8377, 0.6827], ["B", 0.0809, 0.7564, 0.7908], ["O", 0.2849, 0.2479, 0.451], ["O", 0.7353, 0.9703, 0.6236], ["O", 0.5095, 0.2406, 0.6976], ["O", 0.9804, 0.8288, 0.5474], ["O", 0.5668, 0.7161, 0.969], ["B", 0.8777, 0.0955, 0.7404], ["O", 0.6158, 0.1082, 0.4187], ["O", 0.7919, 0.967, 0.8615], ["O", 0.0047, 0.4446, 0.5917], ["O", 0.6251, 0.6661, 0.8897], ["B", 0.4138, 0.9155, 0.5933], ["Al", 0.6225, 0.5711, 0.842], ["B", 0.5359, 0.3971, 0.6028], ["O", 0.306, 0.7793, 0.4454], ["B", 0.8933, 0.0394, 0.8597], ["O", 0.5224, 0.943, 0.612], ["O", 0.9244, 0.0832, 0.7023], ["O", 0.8435, 0.5875, 0.7401], ["B", 0.1704, 0.2342, 0.7912], ["O", 0.5562, 0.2995, 0.8239], ["O", 0.7864, 0.0088, 0.7501], ["O", 0.2226, 0.0266, 0.8512]]}, "structure_after_r2scan": {"lattice_angstrom": [[10.88, 0.0, 0.0], [0.0, 10.88, 0.0], [0.0, 0.0, 33.331]], "sites_fractional": [["Si", 0.0042, 0.0039, 0.4002], ["Si", 0.2137, 0.2036, 0.4103], ["Si", 0.0275, 0.5278, 0.4079], ["Si", 0.2353, 0.7273, 0.4055], ["Si", 0.5178, 0.0095, 0.4048], ["Si", 0.7177, 0.2227, 0.4077], ["Si", 0.4967, 0.5018, 0.4055], ["Si", 0.801, 0.8017, 0.4078], ["Si", 0.1248, 0.3688, 0.3714], ["Si", 0.3683, 0.1181, 0.368], ["Si", 0.1304, 0.8711, 0.3651], ["Si", 0.3737, 0.622, 0.3646], ["Si", 0.623, 0.3726, 0.3673], ["Si", 0.8704, 0.1315, 0.3663], ["Si", 0.6371, 0.8768, 0.3668], ["Si", 0.8827, 0.6347, 0.3687], ["Si", 0.9995, 0.2547, 0.3269], ["Si", 0.2514, 0.9975, 0.325], ["Si", 0.0022, 0.7507, 0.3249], ["Si", 0.2468, 0.4933, 0.3267], ["Si", 0.495, 0.2486, 0.3269], ["Si", 0.7517, 0.0032, 0.3248], ["Si", 0.5039, 0.7513, 0.3269], ["Si", 0.7522, 0.5028, 0.3282], ["Si", 0.125, 0.125, 0.2856], ["Si", 0.375, 0.375, 0.2856], ["Si", 0.125, 0.625, 0.2856], ["Si", 0.375, 0.875, 0.2856], ["Si", 0.625, 0.125, 0.2856], ["Si", 0.875, 0.375, 0.2856], ["Si", 0.625, 0.625, 0.2856], ["Si", 0.875, 0.875, 0.2856], ["Si", 0.0, 0.0, 0.2448], ["Si", 0.25, 0.25, 0.2448], ["Si", 0.0, 0.5, 0.2448], ["Si", 0.25, 0.75, 0.2448], ["Si", 0.5, 0.0, 0.2448], ["Si", 0.75, 0.25, 0.2448], ["Si", 0.5, 0.5, 0.2448], ["Si", 0.75, 0.75, 0.2448], ["Si", 0.125, 0.375, 0.204], ["Si", 0.375, 0.125, 0.204], ["Si", 0.125, 0.875, 0.204], ["Si", 0.375, 0.625, 0.204], ["Si", 0.625, 0.375, 0.204], ["Si", 0.875, 0.125, 0.204], ["Si", 0.625, 0.875, 0.204], ["Si", 0.875, 0.625, 0.204], ["Si", 0.0, 0.25, 0.1632], ["Si", 0.25, 0.0, 0.1632], ["Si", 0.0, 0.75, 0.1632], ["Si", 0.25, 0.5, 0.1632], ["Si", 0.5, 0.25, 0.1632], ["Si", 0.75, 0.0, 0.1632], ["Si", 0.5, 0.75, 0.1632], ["Si", 0.75, 0.5, 0.1632], ["Si", 0.125, 0.125, 0.1224], ["Si", 0.375, 0.375, 0.1224], ["Si", 0.125, 0.625, 0.1224], ["Si", 0.375, 0.875, 0.1224], ["Si", 0.625, 0.125, 0.1224], ["Si", 0.875, 0.375, 0.1224], ["Si", 0.625, 0.625, 0.1224], ["Si", 0.875, 0.875, 0.1224], ["Si", 0.9993, 0.0042, 0.0817], ["Si", 0.249, 0.2494, 0.0811], ["Si", 0.9985, 0.5029, 0.081], ["Si", 0.2474, 0.7484, 0.0822], ["Si", 0.5002, 0.0027, 0.0834], ["Si", 0.7496, 0.2488, 0.0814], ["Si", 0.5012, 0.5028, 0.081], ["Si", 0.7499, 0.7448, 0.0821], ["Si", 0.124, 0.3785, 0.0407], ["Si", 0.3766, 0.1221, 0.0413], ["Si", 0.1252, 0.8773, 0.0425], ["Si", 0.3705, 0.6256, 0.0407], ["Si", 0.6265, 0.3747, 0.0402], ["Si", 0.8704, 0.1232, 0.0395], ["Si", 0.6239, 0.8752, 0.0453], ["Si", 0.8712, 0.6228, 0.038], ["Si", 0.9843, 0.267, 0.0024], ["Si", 0.2726, 0.9764, 0.002], ["Si", 0.9795, 0.7761, 0.0034], ["Si", 0.2737, 0.475, 0.0], ["Si", 0.4824, 0.2658, 0.002], ["Si", 0.7634, 0.9694, 0.0023], ["Si", 0.479, 0.7767, 0.0057], ["Si", 0.7751, 0.4677, 0.9978], ["B", 0.6293, 0.2287, 0.8157], ["B", 0.3397, 0.9189, 0.7628], ["B", 0.4125, 0.3571, 0.7325], ["B", 0.9299, 0.9674, 0.5628], ["Al", 0.8359, 0.4821, 0.9092], ["O", 0.1144, 0.1644, 0.6266], ["O", 0.8969, 0.6705, 0.6159], ["O", 0.0279, 0.9333, 0.7043], ["O", 0.6491, 0.706, 0.764], ["B", 0.7745, 0.4161, 0.5364], ["O", 0.3068, 0.652, 0.701], ["O", 0.6, 0.9059, 0.7917], ["O", 0.4734, 0.7731, 0.4898], ["B", 0.2896, 0.9834, 0.6968], ["Al", 0.5774, 0.5889, 0.9413], ["O", 0.371, 0.3629, 0.994], ["O", 0.7324, 0.5773, 0.6517], ["O", 0.2589, 0.0148, 0.6049], ["B", 0.7649, 0.4296, 0.8236], ["B", 0.5839, 0.0095, 0.6109], ["O", 0.8737, 0.8741, 0.9885], ["O", 0.7973, 0.3983, 0.5756], ["B", 0.5424, 0.468, 0.5307], ["O", 0.363, 0.8004, 0.7497], ["O", 0.6136, 0.0944, 0.8872], ["B", 0.3226, 0.7712, 0.7116], ["O", 0.3246, 0.9387, 0.8028], ["B", 0.3961, 0.3117, 0.456], ["O", 0.6834, 0.5141, 0.798], ["Al", 0.6407, 0.2508, 0.4893], ["O", 0.4401, 0.2888, 0.7652], ["B", 0.6559, 0.9843, 0.8784], ["Al", 0.649, 0.1375, 0.9368], ["O", 0.7551, 0.5257, 0.4574], ["B", 0.093, 0.0279, 0.8727], ["O", 0.5858, 0.8804, 0.8855], ["O", 0.0797, 0.7194, 0.8945], ["O", 0.7489, 0.2773, 0.4516], ["O", 0.0638, 0.2384, 0.8213], ["O", 0.8078, 0.9907, 0.5594], ["B", 0.0236, 0.825, 0.7235], ["B", 0.059, 0.6771, 0.8574], ["B", 0.3027, 0.7849, 0.557], ["B", 0.6673, 0.0091, 0.7819], ["O", 0.5789, 0.4394, 0.6731], ["O", 0.3304, 0.3713, 0.823], ["B", 0.9953, 0.4965, 0.8197], ["O", 0.6014, 0.0459, 0.5725], ["B", 0.0704, 0.7788, 0.56], ["O", 0.8875, 0.3738, 0.9847], ["O", 0.5725, 0.5207, 0.6072], ["B", 0.2545, 0.0325, 0.8185], ["O", 0.9047, 0.9053, 0.4225], ["B", 0.8952, 0.6653, 0.744], ["O", 0.0631, 0.6575, 0.5722], ["B", 0.6049, 0.7678, 0.8733], ["O", 0.1325, 0.6286, 0.422], ["B", 0.7084, 0.0636, 0.5504], ["O", 0.8933, 0.4222, 0.8112], ["B", 0.7864, 0.6775, 0.6342], ["O", 0.9878, 0.9798, 0.8542], ["B", 0.6286, 0.5147, 0.6443], ["B", 0.2081, 0.0836, 0.6348], ["O", 0.1847, 0.8226, 0.5518], ["O", 0.06, 0.1996, 0.9662], ["O", 0.7064, 0.1456, 0.5208], ["O", 0.3769, 0.8755, 0.9875], ["B", 0.1449, 0.4319, 0.7637], ["O", 0.2839, 0.4716, 0.8847], ["O", 0.4079, 0.4228, 0.4359], ["O", 0.2418, 0.5127, 0.953], ["O", 0.1739, 0.5117, 0.7329], ["O", 0.8817, 0.9289, 0.6525], ["O", 0.5779, 0.6095, 0.4285], ["O", 0.103, 0.742, 0.8249], ["B", 0.9178, 0.3765, 0.5892], ["B", 0.4472, 0.6764, 0.5142], ["O", 0.3885, 0.4807, 0.7361], ["B", 0.3572, 0.4611, 0.8516], ["B", 0.3279, 0.4987, 0.9228], ["O", 0.2461, 0.0754, 0.6737], ["O", 0.453, 0.5352, 0.8435], ["B", 0.9251, 0.9847, 0.6857], ["O", 0.8675, 0.4392, 0.5107], ["B", 0.8577, 0.2395, 0.8981], ["O", 0.1696, 0.3109, 0.7625], ["O", 0.0949, 0.4896, 0.7965], ["O", 0.2423, 0.1382, 0.7969], ["O", 0.3259, 0.0105, 0.7351], ["O", 0.0726, 0.0823, 0.9087], ["O", 0.9197, 0.6033, 0.9267], ["B", 0.0162, 0.6797, 0.9284], ["O", 0.6873, 0.007, 0.9631], ["O", 0.4863, 0.2708, 0.4801], ["O", 0.8684, 0.1589, 0.8625], ["O", 0.7159, 0.498, 0.95], ["O", 0.7362, 0.4808, 0.8629], ["O", 0.5387, 0.2242, 0.9598], ["O", 0.9103, 0.3497, 0.8925], ["O", 0.0129, 0.0511, 0.5768], ["B", 0.1165, 0.1058, 0.9464], ["O", 0.6524, 0.4, 0.522], ["O", 0.4656, 0.937, 0.4444], ["O", 0.9359, 0.6878, 0.7826], ["O", 0.5283, 0.5773, 0.5126], ["B", 0.7621, 0.9062, 0.6409], ["O", 0.8852, 0.1743, 0.7691], ["O", 0.9403, 0.7333, 0.7132], ["O", 0.6166, 0.7305, 0.8321], ["O", 0.1047, 0.1011, 0.4227], ["O", 0.7422, 0.7406, 0.4487], ["B", 0.4146, 0.8317, 0.4589], ["O", 0.9896, 0.5718, 0.8518], ["B", 0.9794, 0.5991, 0.5957], ["O", 0.9517, 0.2571, 0.5901], ["O", 0.4502, 0.5061, 0.9295], ["O", 0.6309, 0.1157, 0.7994], ["B", 0.0267, 0.1587, 0.5973], ["O", 0.9682, 0.4744, 0.4498], ["O", 0.3834, 0.8525, 0.5794], ["B", 0.8627, 0.4791, 0.4712], ["B", 0.2903, 0.5481, 0.7234], ["B", 0.4763, 0.3694, 0.6646], ["Al", 0.9067, 0.2463, 0.8146], ["O", 0.4625, 0.4171, 0.5576], ["B", 0.4274, 0.3144, 0.805], ["B", 0.711, 0.5953, 0.7669], ["O", 0.0543, 0.7324, 0.9633], ["B", 0.6909, 0.6254, 0.4456], ["O", 0.0963, 0.8112, 0.7573], ["O", 0.2084, 0.0354, 0.9617], ["B", 0.6201, 0.785, 0.794], ["O", 0.4327, 0.3613, 0.626], ["O", 0.7248, 0.7872, 0.6359], ["O", 0.3498, 0.6797, 0.5397], ["O", 0.7913, 0.2068, 0.9292], ["O", 0.7362, 0.2986, 0.8183], ["O", 0.2911, 0.8614, 0.6845], ["B", 0.0483, 0.7463, 0.7887], ["O", 0.2879, 0.2463, 0.451], ["O", 0.6812, 0.9993, 0.637], ["O", 0.4204, 0.3076, 0.6949], ["O", 0.9677, 0.8489, 0.555], ["O", 0.5605, 0.7111, 0.9716], ["B", 0.8435, 0.0909, 0.7438], ["O", 0.6147, 0.1158, 0.4203], ["O", 0.774, 0.9573, 0.8632], ["O", 0.9891, 0.4732, 0.5995], ["O", 0.6128, 0.6604, 0.8939], ["B", 0.3683, 0.9545, 0.6029], ["Al", 0.6035, 0.566, 0.847], ["B", 0.4864, 0.4326, 0.5971], ["O", 0.3065, 0.7842, 0.4446], ["B", 0.8758, 0.0289, 0.8615], ["O", 0.4673, 0.9939, 0.6248], ["O", 0.8741, 0.0841, 0.7038], ["O", 0.8052, 0.5777, 0.7408], ["B", 0.1563, 0.23, 0.7952], ["O", 0.5252, 0.2836, 0.829], ["O", 0.7625, 0.9973, 0.7563], ["O", 0.2041, 0.0158, 0.8555]]}, "definitions": "The barrier for holes is the channel's valence edge less the insulator's, and that for electrons is the insulator's conduction edge less the channel's. By our own rule, the glass's valence edge passes over one filled level for every 20 anions, which in oxides usually puts it 0.2 to 0.7 eV under the highest, and with nitrogen can put it further. Its conduction edge passes over up to as many empty levels that are spread over fewer than ten atoms.", "run_times": ["r²SCAN and HSE06 on the channel's crystal in our DFT code (8 atoms): 26 s on 16 vCPUs (Intel Xeon).", "melt, quench and vibrations of the glass with PET-MAD, 6 runs (130 atoms): 1,109 to 1,446 s each on 4 vCPUs (Intel Xeon).", "r²SCAN relaxation of the glass in our DFT code, 6 runs (130 atoms): 233 to 2,054 s each on 16 vCPUs (AMD EPYC, Intel Xeon).", "levels of the glass in our DFT code, once with HSE06 and twice with dielectric-dependent PBE0, 6 runs (130 atoms): 219 to 491 s each on 16 vCPUs (AMD EPYC, Intel Xeon).", "melt and quench of the insulator on the channel with PET-MAD, 10 runs (249 atoms): 876 to 1,193 s each on 16 vCPUs (AMD EPYC, Intel Xeon).", "r²SCAN relaxation of the stack in our DFT code, 10 runs (249 atoms): 139 to 665 s each on 16 vCPUs (AMD EPYC, Intel Xeon)."]}